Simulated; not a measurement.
{"material": "amorphous SiO₂/largely crystalline HfO₂ with an oxide layer of 75% Ho and 25% U", "family": "dipole layers between amorphous silica and largely crystalline hafnia", "design": {"dopant": "U", "codopant": "Ho", "share": 75}, "added_cations_1e14_per_cm2": {"Ho": 5.44, "U": 1.81}, "method": "Learned potentials made this structure. NEP89 quenched the two films, and PET-MAD relaxed them, and then, with every mass set to 25 u, melted the middle of the stack at 5000 K, held it at 3200 K for 4.5 ps, cooled it to 1400 K in 9 ps and then to 100 K, and relaxed it. r²SCAN in our DFT code at 500 eV (PAW, Γ point, dipole correction) then relaxed it for up to 12 steps, towards 0.12 eV/Å. Atoms tagged 0 stayed where the potentials put them, and those tagged 2 moved as one body. The undoped stacks' and crystalline oxides' values were calculated beforehand in our DFT code, with the same PAW files. A threshold shift is the vacuum step of a blank, which is the same stack with a layer of HfO₂, less this stack's. The learned potential is poor for open 4f shells, so it melted Y in place of Ho, and only the DFT relaxation tells the two apart. There Ho is trivalent, with its 4f electrons held in the core, so their levels are left out of the gap.", "check_against_measurements": "This method missed its check: for six elements, differences between mean shifts were 0.32 V off, where 0.25 was allowed and predicting no change gives 0.44. That supports a large change's direction, and not its size. The other quantities are unchecked. No measured shift was compared for Ho. No measured shift was compared for U.", "limits": "There is no silicon channel, gate metal or fixed charge, and the layer was put at the interface by hand. The potentials have no explicit long-range electrostatics. PET-MAD's energies favour large dipoles more than r²SCAN's do, so it probably exaggerates differences between layers. The slab's free faces can set its gap. The melt's height is fixed by an assumed volume for each oxide, which the added thickness mostly repeats.", "note": "This is one small glass. Its step scatters from glass to glass by 0.6 to 1.2 V, depending on the layer, so only the mean of many is a prediction. A state's shares are as our DFT code divides it among the atoms, and another division would give other shares.", "caution": "Some of these results are doubtful; see the notes after them.", "zero_of_the_shifts": "The blank only adds HfO₂ to HfO₂, which should shift nothing, yet its vacuum step lies 0.26 ± 0.05 V from that of the stack with no layer, for an unknown cause. So the zero of these shifts is unsure by about that much, and those from the blank were mostly more negative than the measured ones. This layer's mean shift is negative from the blank and positive from the stack with no layer, so the calculation doesn't show which way it moves a threshold.", "threshold_shift_of_all_cells_V": {"mean": -0.225, "standard_error": 0.073, "cells": 126, "mean_from_the_stack_with_no_layer": 0.042}, "r2SCAN": {"vacuum_step_hafnia_less_silica_eV": -1.351, "slab_gap_eV": 1.723, "highest_filled_state_shares": {"O": 0.95, "Si": 0.0, "Hf": 0.04, "Ho": 0.0, "U": 0.0}, "lowest_empty_state_shares": {"O": 0.1, "Si": 0.0, "Hf": 0.0, "Ho": 0.0, "U": 0.89}, "threshold_shift_V": 0.061, "largest_force_left_eV_per_angstrom": 0.25, "dopants": {"Ho": {"effective_coordination_number": 5.57, "oxygen_bond_angstrom": 2.237, "share_of_its_oxygens_on_Si": 0.27, "share_of_its_oxygens_on_Hf": 0.69}, "U": {"effective_coordination_number": 4.91, "oxygen_bond_angstrom": 2.012, "share_of_its_oxygens_on_Si": 0.0, "share_of_its_oxygens_on_Hf": 0.7}}, "Si_O_Si_bridges": 42, "oxygens_on_one_Si": 12, "O_O_bonds": 0}, "structure_from_the_learned_potentials": {"cell_angstrom": [10.5, 10.5, 30.0], "elements": "O Si O Si O O O Si Si Si Si O O O O O O O Si O O O O O O O O Si Si O O O Si Si Si Si O O O O O Si O Si Si O O Si O O O Si Si Si O O Si O O O O O O O O O O Si Si O O Si O O O Hf Hf O O O O Hf Hf O O Hf O O O Hf Hf O Hf O O O O O O Hf Hf Hf O Hf Hf O O O O O O O O O Hf Hf Hf O O O O Hf Hf O O O Hf O O Hf O Hf Hf O Hf O O O O Hf O O O O O O O O Ho Ho Ho Ho O U O O O O O O O Ho U O O O Ho", "tags": "00011100100010000111001100100010110000110000111000011111110011111011111012211122112222122111112111222211121111111112222122222211112121212212222211111111111111111111111", "positions_angstrom": [[5.39, 8.342, 6.016], [2.246, 3.444, 6.1], [2.34, 6.485, 8.084], [3.546, 9.034, 11.014], [8.872, 4.774, 10.863], [6.11, 9.931, 12.777], [1.194, 2.421, 5.382], [0.856, 8.887, 6.598], [7.419, 4.41, 10.221], [4.861, 2.137, 6.714], [2.404, 6.354, 6.455], [0.125, 1.775, 7.707], [9.838, 8.969, 10.482], [1.341, 10.381, 6.161], [5.27, 7.155, 8.331], [6.27, 3.005, 6.726], [5.158, 4.375, 8.574], [3.877, 2.758, 10.647], [2.706, 1.633, 10.962], [5.967, 7.226, 12.897], [3.773, 2.955, 5.807], [7.704, 4.504, 8.61], [8.479, 8.898, 12.685], [7.633, 3.648, 15.708], [3.962, 6.274, 6.086], [1.108, 8.76, 8.196], [2.438, 8.104, 10.318], [6.443, 4.4, 7.579], [5.823, 9.786, 6.629], [7.312, 9.922, 6.041], [7.856, 0.114, 10.816], [1.628, 7.661, 5.86], [5.772, 5.666, 12.448], [6.21, 3.783, 14.849], [0.986, 2.712, 8.687], [5.941, 8.342, 9.187], [6.418, 5.698, 6.587], [5.719, 9.681, 8.258], [3.293, 0.115, 10.896], [0.509, 9.838, 12.682], [4.353, 1.982, 8.265], [0.433, 1.247, 6.204], [5.031, 0.62, 6.156], [8.786, 10.09, 6.593], [10.0, 8.717, 12.131], [5.019, 8.594, 10.492], [3.702, 8.678, 12.635], [1.553, 7.498, 9.097], [9.752, 8.802, 6.33], [9.444, 0.815, 5.742], [1.853, 4.984, 5.765], [0.484, 6.813, 14.221], [10.449, 5.069, 10.441], [5.281, 8.626, 13.242], [2.089, 2.053, 12.39], [8.808, 4.18, 20.598], [7.665, 10.269, 12.421], [6.461, 3.005, 10.24], [0.121, 3.906, 9.334], [8.699, 10.322, 8.209], [7.516, 8.298, 9.511], [6.484, 5.492, 11.0], [4.25, 5.237, 12.386], [0.378, 6.521, 9.748], [1.588, 1.743, 9.814], [2.088, 3.343, 7.699], [0.884, 4.779, 11.695], [8.531, 9.592, 9.701], [4.971, 2.992, 9.465], [2.089, 2.949, 14.805], [8.278, 0.831, 13.487], [5.295, 6.881, 6.73], [3.361, 2.496, 18.567], [7.763, 0.6, 24.614], [7.435, 9.35, 22.8], [7.17, 7.785, 19.053], [7.804, 1.554, 15.335], [8.782, 7.211, 20.111], [10.204, 0.605, 24.563], [4.906, 9.357, 22.604], [6.377, 7.697, 17.153], [9.903, 2.312, 20.514], [1.072, 4.1, 23.089], [2.512, 4.099, 24.616], [4.953, 7.605, 24.562], [8.909, 5.85, 24.189], [3.523, 7.754, 20.372], [7.763, 4.1, 24.618], [2.186, 2.35, 22.802], [7.452, 3.996, 19.141], [4.596, 9.454, 20.461], [0.806, 4.085, 20.953], [9.787, 4.132, 16.257], [6.078, 0.682, 20.898], [2.513, 0.599, 24.615], [3.476, 9.68, 18.587], [6.115, 7.734, 20.83], [0.792, 0.546, 20.927], [7.435, 2.352, 22.802], [3.657, 5.85, 24.19], [3.658, 9.349, 24.189], [6.322, 4.102, 23.091], [3.316, 7.823, 16.581], [10.126, 5.848, 20.55], [9.968, 9.318, 20.419], [2.185, 9.35, 22.801], [3.498, 0.726, 20.613], [8.498, 9.366, 18.932], [3.475, 5.677, 18.442], [6.09, 4.015, 20.925], [8.841, 4.793, 17.83], [6.004, 2.21, 14.535], [1.204, 4.001, 17.105], [0.838, 2.323, 19.116], [4.772, 2.381, 20.429], [1.072, 0.6, 23.09], [8.909, 2.351, 24.191], [10.204, 4.106, 24.56], [10.158, 2.358, 22.605], [0.91, 5.875, 18.995], [7.764, 7.6, 24.615], [1.073, 7.601, 23.087], [8.908, 9.35, 24.19], [2.513, 7.599, 24.613], [10.157, 9.36, 22.604], [10.156, 5.859, 22.604], [2.034, 0.598, 19.141], [0.69, 7.638, 20.989], [8.786, 0.582, 20.71], [2.652, 8.494, 14.786], [2.185, 5.849, 22.801], [7.42, 0.648, 19.141], [6.322, 7.6, 23.09], [9.768, 2.21, 15.435], [6.322, 0.6, 23.089], [5.987, 9.531, 18.973], [7.436, 5.85, 22.803], [10.204, 7.606, 24.56], [6.292, 5.723, 18.788], [3.658, 2.35, 24.191], [4.908, 2.356, 22.607], [4.953, 4.104, 24.562], [4.954, 0.602, 24.561], [4.906, 5.859, 22.606], [6.113, 2.399, 18.904], [4.923, 4.291, 15.714], [1.853, 1.02, 17.07], [10.39, 7.252, 12.747], [2.442, 4.428, 12.976], [4.725, 5.87, 20.434], [5.192, 9.505, 16.906], [4.933, 6.124, 16.901], [0.683, 8.153, 15.145], [2.058, 4.09, 18.961], [3.419, 4.02, 20.557], [2.518, 0.011, 14.792], [4.87, 8.721, 14.794], [10.215, 5.559, 14.92], [8.634, 2.272, 18.846], [6.524, 4.774, 13.606], [2.099, 6.47, 14.021], [2.202, 7.754, 18.668], [3.208, 2.025, 16.073], [7.252, 0.44, 16.862], [0.811, 9.458, 18.925], [4.674, 1.126, 16.721], [0.77, 1.037, 13.893]]}, "structure_after_r2SCAN": {"cell_angstrom": [10.5, 10.5, 30.0], "elements": "O Si O Si O O O Si Si Si Si O O O O O O O Si O O O O O O O O Si Si O O O Si Si Si Si O O O O O Si O Si Si O O Si O O O Si Si Si O O Si O O O O O O O O O O Si Si O O Si O O O Hf Hf O O O O Hf Hf O O Hf O O O Hf Hf O Hf O O O O O O Hf Hf Hf O Hf Hf O O O O O O O O O Hf Hf Hf O O O O Hf Hf O O O Hf O O Hf O Hf Hf O Hf O O O O Hf O O O O O O O O Ho Ho Ho Ho O U O O O O O O O Ho U O O O Ho", "tags": "00011100100010000111001100100010110000110000111000011111110011111011111012211122112222122111112111222211121111111112222122222211112121212212222211111111111111111111111", "positions_angstrom": [[5.39, 8.342, 6.016], [2.246, 3.444, 6.1], [2.34, 6.485, 8.084], [3.538, 9.082, 10.966], [8.86, 4.749, 10.869], [6.056, 10.021, 12.824], [1.194, 2.421, 5.382], [0.856, 8.887, 6.598], [7.427, 4.399, 10.191], [4.861, 2.137, 6.714], [2.404, 6.354, 6.455], [0.125, 1.775, 7.707], [9.833, 9.239, 10.54], [1.341, 10.381, 6.161], [5.27, 7.155, 8.331], [6.27, 3.005, 6.726], [5.158, 4.375, 8.574], [3.867, 2.814, 10.638], [2.703, 1.683, 10.976], [6.181, 7.372, 12.58], [3.773, 2.955, 5.807], [7.704, 4.504, 8.61], [8.552, 9.289, 12.794], [7.712, 3.979, 15.425], [3.962, 6.274, 6.086], [1.108, 8.76, 8.196], [2.426, 8.131, 10.312], [6.443, 4.4, 7.579], [5.823, 9.786, 6.629], [7.312, 9.922, 6.041], [7.672, 0.155, 10.724], [1.628, 7.661, 5.86], [5.818, 5.841, 12.179], [6.261, 4.122, 14.658], [0.986, 2.712, 8.687], [5.941, 8.342, 9.187], [6.418, 5.698, 6.587], [5.719, 9.681, 8.258], [3.295, 0.164, 10.898], [0.591, 10.157, 12.807], [4.353, 1.982, 8.265], [0.433, 1.247, 6.204], [5.031, 0.62, 6.156], [8.786, 10.09, 6.593], [10.052, 9.086, 12.185], [5.008, 8.646, 10.463], [3.742, 8.707, 12.572], [1.553, 7.498, 9.097], [9.752, 8.802, 6.33], [9.444, 0.815, 5.742], [1.853, 4.984, 5.765], [0.532, 7.019, 14.06], [10.412, 5.104, 10.399], [5.345, 8.608, 13.114], [2.145, 2.156, 12.406], [8.863, 4.696, 20.216], [7.555, 10.483, 12.348], [6.451, 3.017, 10.258], [0.121, 3.906, 9.334], [8.699, 10.322, 8.209], [7.522, 8.314, 9.526], [6.486, 5.593, 10.743], [4.268, 5.561, 12.16], [0.325, 6.56, 9.695], [1.585, 1.767, 9.833], [2.088, 3.343, 7.699], [0.856, 4.904, 11.657], [8.486, 9.653, 9.699], [4.972, 2.998, 9.457], [2.514, 3.32, 14.608], [7.983, 1.266, 13.207], [5.295, 6.881, 6.73], [3.474, 3.061, 18.14], [7.812, 1.158, 24.178], [7.483, 9.908, 22.365], [7.208, 8.339, 18.669], [7.918, 1.917, 15.064], [8.816, 7.77, 19.752], [10.252, 1.163, 24.128], [4.955, 9.914, 22.169], [6.431, 8.239, 16.815], [9.956, 2.836, 20.074], [1.121, 4.658, 22.654], [2.56, 4.657, 24.18], [5.002, 8.163, 24.127], [8.957, 6.408, 23.754], [3.579, 8.277, 20.008], [7.811, 4.658, 24.182], [2.234, 2.908, 22.366], [7.487, 4.542, 18.778], [4.622, 9.987, 20.051], [0.872, 4.635, 20.495], [9.822, 4.464, 16.047], [6.109, 1.22, 20.467], [2.561, 1.157, 24.18], [3.461, 10.156, 18.208], [6.148, 8.278, 20.426], [0.84, 1.095, 20.478], [7.484, 2.909, 22.367], [3.706, 6.407, 23.755], [3.707, 9.906, 23.754], [6.371, 4.66, 22.655], [3.347, 8.215, 16.44], [10.137, 6.389, 20.122], [10.002, 9.863, 19.998], [2.233, 9.908, 22.366], [3.528, 1.281, 20.15], [8.528, 9.897, 18.555], [3.53, 6.182, 18.108], [6.133, 4.572, 20.507], [8.894, 5.352, 17.504], [5.829, 2.552, 14.556], [1.276, 4.542, 16.732], [0.899, 2.855, 18.66], [4.827, 2.915, 20.02], [1.12, 1.158, 22.654], [8.957, 2.909, 23.756], [10.252, 4.663, 24.124], [10.206, 2.915, 22.17], [0.927, 6.404, 18.573], [7.812, 8.158, 24.179], [1.121, 8.158, 22.652], [8.957, 9.908, 23.754], [2.561, 8.157, 24.178], [10.205, 9.917, 22.168], [10.205, 6.417, 22.169], [2.063, 1.113, 18.683], [0.76, 8.186, 20.522], [8.827, 1.145, 20.275], [2.733, 8.635, 14.588], [2.234, 6.407, 22.365], [7.448, 1.175, 18.706], [6.371, 8.158, 22.654], [9.886, 2.483, 15.207], [6.37, 1.158, 22.653], [5.985, 10.06, 18.546], [7.484, 6.407, 22.368], [10.252, 8.163, 24.125], [6.335, 6.259, 18.404], [3.706, 2.907, 23.756], [4.956, 2.914, 22.171], [5.001, 4.662, 24.127], [5.002, 1.16, 24.126], [4.955, 6.417, 22.17], [6.181, 2.963, 18.506], [5.047, 4.747, 15.54], [2.031, 1.591, 16.538], [10.455, 7.572, 12.631], [2.532, 4.626, 12.759], [4.781, 6.411, 20.026], [5.046, 9.859, 16.542], [5.012, 6.667, 16.544], [0.799, 8.317, 15.034], [2.11, 4.652, 18.585], [3.471, 4.551, 20.163], [3.005, 0.107, 14.725], [4.946, 8.37, 14.657], [10.153, 5.815, 14.674], [8.697, 2.818, 18.386], [6.556, 4.902, 13.294], [2.112, 6.576, 13.848], [2.184, 8.258, 18.398], [3.686, 2.545, 15.871], [7.359, 0.848, 16.55], [0.82, 10.012, 18.477], [4.875, 1.508, 16.762], [1.137, 1.245, 14.13]]}, "notes_on_the_results": {"known_limit": "Where our DFT code holds a lanthanide's 4f shell in the core, it uses pslibrary's PAW files with an added f projector. That projector was set by agreement with VASP, so a repeat in VASP isn't wholly independent. "}, "run_times": ["melt and quench of 2 cells with the learned potential PET-MAD, 64 runs (167 atoms): 2,405 to 5,706 s each on 4 vCPUs (AMD EPYC, Intel Xeon).", "r²SCAN relaxation in our DFT code, 128 runs (167 atoms): 357 to 2,439 s each on 16 vCPUs (AMD EPYC, Intel Xeon).", "HSE06 single point in our DFT code, 4 runs (167 atoms): 671 to 1,507 s each on 16 vCPUs (AMD EPYC, Intel Xeon)."]}